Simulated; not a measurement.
{"material": "amorphous Ge₄₂As₇Te₂₉Se₂₂", "family": "selector and phase-change alloys", "design": {"base": "Ge", "second": "Se", "second_percent": 22, "third": "As", "third_percent": 7, "fourth": "Te", "fourth_percent": 29}, "nominal_atomic_percent": {"As": 7.0, "Ge": 42.0, "Se": 22.0, "Te": 29.0}, "method": "One cell of this glass, which learned potentials quenched from the melt and DFT then relaxed. One cell's values scatter about the glass's. The melts were cooled under a load, which was chosen to bring six trial glasses near their measured densities. So fast a quench leaves more disorder than a real glass has, and the composition may really crystallise or unmix. The cells were relaxed in r²SCAN+rVV10 at one k-point, without spin, first by VASP and then more tightly by our DFT code, which moved this cell's atoms by up to 0.51 Å. The density, the neighbours, the spectrum and HSE06's levels are our DFT code's, of the cells as it left them. The moduli, the formation energy and any dielectric constant are VASP's, of the cells as VASP had left them. A cell counts as relaxed if no force is over 0.15 eV/Å. A learned potential proposes how the ions follow a strain or a field, and directions in which it slides are pinned. That can leave one cell's modulus a fifth too high. The moduli are Voigt's averages, an upper bound. Neighbours are counted within 0.4 Å of the sum of their covalent radii but not across four-membered rings, and their means are over the atoms. The mean bond length averages each kind of bond's median. The formation energy is from the elements' crystals and molecules, whose runs had their own cutoff and k-meshes, with no correction. The electrons' responses are plain r²SCAN's. The spectrum is our DFT code's, of independent electrons on a 2×2×2 mesh, with the empty bands raised by HSE06's shift. Tauc's line is fitted where α is 100,000 to 400,000 per cm. The index is at 1550 nm, from that spectrum alone. The index leaves out the defects' absorption, below the Tauc gap or under 0.25 eV in r²SCAN. A nearly gapless cell's index can be a fifth from the others'. In plain r²SCAN this cell's gap is 0.39 eV at Γ, but 0.04 eV on the spectrum's mesh, so a gap at Γ overstates its band gap.", "check_against_measurements": {"summary": "Against measurements on chalcogenide films and glasses, this method's mean error, and its root-mean-square error in a change, were: density 3% low and 4% (32 cases, and 1 with no value); Young's modulus 14% low and 20% (32 cases); index 7% high and 11% (18 cases); dielectric constant κ 4% high and 24% (8 cases, and 2 with no value); Tauc gap 22% low and 29% (27 cases). Over amorphous materials of all sorts, they were 1% high and 2% for 50 bond lengths, and 1% high and 13% for 53 coordination numbers. Between like materials the Tauc gap did no better than predicting no change. There were too few cases to judge dielectric constant κ. No formation energy or thermal conductivity was compared. The check didn't have our DFT code's relaxation, spectra and levels, so the errors with those are untested.", "properties": {"density": {"bar": "met", "least_change_taken_as_resolved": "10%"}, "Young's modulus": {"bar": "missed, with an error in a change of 20%, against a bar of 13% and 44% for predicting no change", "least_change_taken_as_resolved": "22%"}, "refractive index": {"bar": "missed, with an error in a change of 11%, against a bar of 3.5% and 22% for predicting no change", "least_change_taken_as_resolved": "13%"}, "mean bond length": {"bar": "missed, with an error in a change of 2.7% among films, against a bar of 2% and 22% for predicting no change", "least_change_taken_as_resolved": "4%"}, "mean coordination number": {"bar": "missed, with an error in a change of 13% (15% among films), against a bar of 10% and 69% for predicting no change", "least_change_taken_as_resolved": "17%"}}, "failed": {"Tauc gap, between like materials": "an error in a change of 29%, against a bar of 9% and 24% for predicting no change"}}, "atoms_in_the_cell": {"As": 8, "Ge": 42, "Se": 22, "Te": 29}, "density_g_per_cm3": 5.229, "youngs_modulus_gpa": null, "mean_coordination": 3.01, "mean_bond_length_angstrom": 2.577, "formation_energy_ev_per_atom": 0.006, "refractive_index": 4.461, "bulk_modulus_gpa": null, "shear_modulus_gpa": null, "hse06_gap_between_levels_at_gamma_ev": 0.551, "failures": ["It gave no response to a field. As VASP had left it, its gap in r²SCAN is under 0.25 eV, which is too narrow for a finite field."], "structure_from_the_learned_potential": {"cubic_cell_side_angstrom": 14.242, "positions_angstrom": {"As": [[7.147, 9.615, 2.373], [12.593, 7.947, 0.926], [7.193, 6.486, 4.684], [5.947, 3.624, 2.587], [12.285, 2.404, 2.529], [7.031, 12.396, 14.148], [4.1, 8.612, 9.191], [11.095, 1.322, 12.567]], "Ge": [[2.919, 1.104, 0.432], [0.829, 9.801, 2.547], [4.325, 4.241, 13.243], [12.731, 13.006, 1.027], [10.039, 13.021, 7.169], [1.979, 3.783, 6.779], [2.123, 11.867, 7.887], [8.946, 13.491, 1.01], [2.19, 11.814, 13.668], [6.656, 12.848, 4.873], [12.081, 9.375, 9.03], [5.869, 10.367, 8.857], [4.439, 14.198, 4.805], [12.757, 12.62, 3.522], [13.325, 0.684, 6.495], [9.477, 1.371, 10.731], [7.523, 9.93, 14.216], [7.342, 7.42, 11.253], [7.536, 6.876, 8.831], [3.176, 4.943, 10.137], [0.331, 4.606, 13.851], [9.777, 3.255, 3.074], [8.004, 3.416, 10.503], [12.87, 4.47, 1.396], [2.564, 9.36, 7.414], [6.004, 0.644, 11.534], [5.729, 8.908, 12.768], [2.715, 6.864, 0.891], [5.57, 7.847, 3.359], [14.224, 12.431, 9.328], [4.583, 12.914, 10.959], [7.112, 2.089, 6.298], [9.568, 8.522, 11.506], [8.849, 12.654, 3.427], [0.266, 3.477, 11.56], [3.878, 9.062, 5.183], [0.387, 5.373, 7.984], [8.424, 10.59, 8.144], [13.257, 1.969, 9.754], [2.46, 12.74, 5.473], [13.399, 6.481, 2.733], [12.213, 4.611, 5.678]], "Se": [[6.053, 10.992, 11.336], [14.001, 10.334, 10.351], [2.782, 10.865, 3.91], [10.322, 3.204, 5.439], [2.369, 13.149, 11.682], [0.683, 5.637, 10.39], [13.109, 12.492, 7.249], [2.393, 4.317, 0.859], [2.773, 13.056, 1.327], [9.642, 8.935, 13.873], [9.038, 8.268, 7.635], [13.479, 14.054, 10.956], [5.26, 6.634, 1.282], [5.866, 2.452, 9.98], [12.28, 4.968, 8.013], [4.699, 1.46, 6.587], [8.034, 13.737, 11.075], [10.771, 13.718, 4.564], [7.639, 13.868, 6.904], [4.54, 12.486, 8.532], [10.737, 12.398, 14.135], [3.737, 6.343, 12.083]], "Te": [[5.564, 11.707, 2.0], [7.702, 5.129, 12.493], [9.95, 10.874, 10.412], [9.119, 1.745, 0.063], [7.566, 1.651, 3.482], [1.597, 7.288, 3.46], [8.201, 5.496, 2.453], [8.636, 4.597, 8.3], [3.62, 1.817, 3.037], [6.132, 10.374, 5.804], [0.225, 3.691, 4.735], [11.776, 7.369, 10.882], [1.224, 1.445, 8.017], [10.989, 5.918, 0.334], [0.261, 7.255, 13.504], [0.353, 7.95, 7.239], [9.522, 10.099, 3.393], [3.134, 9.436, 13.437], [13.603, 1.181, 0.572], [5.183, 6.808, 7.648], [2.845, 2.608, 11.557], [5.616, 1.22, 14.066], [13.87, 11.25, 13.744], [10.662, 1.256, 8.386], [11.632, 6.899, 4.571], [11.496, 3.781, 11.821], [5.282, 4.688, 4.9], [12.998, 10.184, 4.281], [0.563, 14.163, 4.247]]}}, "structure_relaxed_by_dft": {"cubic_cell_side_angstrom": 14.237, "positions_angstrom": {"As": [[7.154, 9.669, 2.24], [12.589, 8.104, 1.12], [7.039, 6.426, 4.836], [6.009, 3.741, 2.456], [12.27, 2.47, 2.678], [7.088, 12.425, 14.111], [4.203, 8.546, 9.106], [11.054, 1.32, 12.661]], "Ge": [[2.762, 1.0, 0.35], [0.759, 9.748, 2.58], [4.117, 4.077, 13.196], [12.777, 12.837, 1.027], [10.459, 13.042, 7.389], [2.028, 3.731, 6.896], [2.189, 11.693, 7.711], [8.895, 13.555, 1.112], [1.933, 11.725, 13.473], [6.701, 12.905, 4.953], [12.136, 9.475, 9.158], [5.973, 10.295, 8.74], [4.435, 14.105, 4.664], [12.738, 12.514, 3.573], [13.423, 0.709, 6.49], [9.473, 1.382, 10.74], [7.545, 9.913, 14.05], [7.439, 7.394, 11.244], [7.696, 6.874, 8.835], [3.081, 4.853, 10.083], [0.27, 4.761, 13.93], [9.754, 3.255, 3.144], [7.951, 3.377, 10.437], [12.808, 4.557, 1.493], [2.726, 9.249, 7.28], [5.93, 0.539, 11.364], [5.673, 8.822, 12.649], [2.706, 6.935, 0.882], [5.69, 7.877, 3.316], [0.222, 12.732, 9.501], [4.538, 12.796, 10.769], [6.926, 2.093, 6.315], [9.641, 8.474, 11.552], [8.844, 12.692, 3.505], [14.215, 3.71, 11.629], [4.012, 8.987, 5.049], [0.423, 5.375, 8.004], [8.518, 10.632, 8.128], [13.38, 1.939, 9.81], [2.536, 12.521, 5.285], [13.361, 6.534, 2.853], [12.206, 4.557, 5.727]], "Se": [[6.033, 10.962, 11.257], [14.119, 10.451, 10.434], [2.925, 10.715, 3.669], [10.278, 3.19, 5.502], [2.352, 13.168, 11.564], [0.653, 5.768, 10.412], [12.992, 12.627, 7.404], [2.341, 4.352, 0.877], [2.407, 12.936, 1.208], [9.749, 9.05, 13.887], [9.097, 8.294, 7.556], [13.263, 14.218, 11.196], [5.301, 6.649, 1.298], [5.771, 2.457, 9.934], [12.314, 4.966, 8.05], [4.531, 1.366, 6.468], [8.035, 13.731, 10.949], [10.798, 13.668, 4.715], [7.734, 14.0, 6.818], [4.574, 12.37, 8.345], [10.658, 12.452, 14.235], [3.892, 6.188, 11.966]], "Te": [[5.503, 11.691, 1.828], [7.883, 5.095, 12.436], [9.968, 10.85, 10.471], [9.081, 1.805, 0.202], [7.502, 1.729, 3.509], [1.599, 7.266, 3.448], [8.235, 5.482, 2.594], [8.722, 4.59, 8.296], [3.662, 1.714, 2.873], [6.219, 10.368, 5.774], [0.301, 3.723, 4.821], [11.796, 7.333, 10.816], [1.288, 1.338, 8.109], [10.959, 6.156, 0.48], [0.21, 7.438, 13.625], [0.442, 7.946, 7.234], [9.483, 10.147, 3.376], [3.082, 9.481, 13.493], [13.393, 1.207, 0.697], [5.286, 6.606, 7.726], [2.491, 2.556, 11.561], [5.457, 1.045, 13.885], [13.61, 11.291, 13.186], [10.879, 1.411, 8.456], [11.617, 6.882, 4.718], [11.414, 3.836, 12.041], [5.077, 4.669, 4.724], [13.241, 10.206, 4.62], [0.607, 14.062, 4.237]]}}, "structure_as_vasp_had_left_it": {"cubic_cell_side_angstrom": 14.25, "positions_angstrom": {"As": [[7.114, 9.607, 2.181], [12.525, 7.961, 0.933], [7.001, 6.523, 4.822], [6.049, 3.79, 2.446], [12.343, 2.405, 2.633], [7.026, 12.38, 14.038], [4.067, 8.6, 9.204], [11.078, 1.327, 12.5]], "Ge": [[2.829, 1.032, 0.425], [0.897, 9.855, 2.553], [4.377, 4.221, 13.579], [12.721, 12.933, 1.017], [10.049, 12.96, 7.122], [2.093, 3.696, 6.833], [2.118, 11.898, 7.885], [8.868, 13.536, 0.967], [2.016, 11.749, 13.649], [6.634, 12.874, 4.875], [12.208, 9.407, 9.055], [5.856, 10.311, 8.806], [4.412, 14.192, 4.75], [12.75, 12.584, 3.524], [13.382, 0.746, 6.632], [9.416, 1.285, 10.677], [7.532, 9.856, 13.995], [7.489, 7.429, 11.151], [7.583, 6.879, 8.754], [3.386, 4.924, 10.312], [0.318, 4.63, 13.887], [9.82, 3.309, 3.104], [7.978, 3.358, 10.435], [12.914, 4.503, 1.49], [2.548, 9.413, 7.431], [5.956, 0.52, 11.445], [5.702, 8.766, 12.558], [2.645, 6.944, 0.94], [5.54, 7.94, 3.363], [0.001, 12.631, 9.46], [4.508, 12.84, 10.867], [7.075, 2.153, 6.209], [9.713, 8.479, 11.493], [8.767, 12.709, 3.381], [0.432, 3.513, 11.583], [3.873, 9.057, 5.231], [0.51, 5.346, 8.004], [8.408, 10.624, 8.193], [13.252, 2.149, 9.863], [2.432, 12.7, 5.429], [13.371, 6.556, 2.786], [12.274, 4.594, 5.709]], "Se": [[6.003, 10.973, 11.271], [14.1, 10.414, 10.373], [2.891, 10.867, 3.846], [10.369, 3.197, 5.469], [2.311, 13.11, 11.664], [0.89, 5.696, 10.4], [13.047, 12.593, 7.382], [2.324, 4.388, 0.995], [2.41, 13.023, 1.353], [9.708, 8.898, 13.863], [9.037, 8.312, 7.549], [13.319, 14.194, 11.113], [5.2, 6.655, 1.332], [5.872, 2.317, 9.867], [12.385, 4.985, 8.039], [4.709, 1.417, 6.548], [8.025, 13.64, 11.074], [10.755, 13.716, 4.535], [7.699, 13.961, 6.792], [4.575, 12.476, 8.437], [10.669, 12.397, 14.191], [3.806, 6.309, 12.318]], "Te": [[5.575, 11.719, 1.892], [7.695, 5.128, 12.385], [9.983, 10.858, 10.453], [9.189, 1.78, 0.118], [7.584, 1.735, 3.422], [1.558, 7.336, 3.499], [8.228, 5.553, 2.626], [8.648, 4.59, 8.248], [3.653, 1.781, 2.962], [6.169, 10.385, 5.801], [0.352, 3.781, 4.781], [11.968, 7.387, 10.91], [1.376, 1.35, 8.06], [10.975, 5.922, 0.416], [0.266, 7.309, 13.563], [0.366, 7.941, 7.26], [9.436, 10.16, 3.308], [3.274, 9.527, 13.804], [13.422, 1.224, 0.573], [5.156, 6.746, 7.652], [2.944, 2.603, 11.785], [5.541, 1.015, 13.989], [13.706, 11.27, 13.492], [10.634, 1.123, 8.372], [11.592, 6.876, 4.634], [11.482, 3.756, 11.711], [5.136, 4.65, 4.758], [13.125, 10.199, 4.381], [0.509, 14.179, 4.288]]}}, "notes_on_the_results": {"why_null": "Values of youngs_modulus_gpa, bulk_modulus_gpa and shear_modulus_gpa that aren't known to be sound are left out."}, "run_times": ["melt and quench on a learned NEP in LAMMPS, and an anneal on PET-MAD-S 1.6, 6 runs (99 to 101 atoms): 989 to 1,015 s each on 4 vCPUs (AMD EPYC).", "r²SCAN+rVV10 relaxation in our DFT code, 6 runs (99 to 101 atoms): 74 to 824 s each on 8 vCPUs (AMD EPYC, Intel Xeon).", "r²SCAN optical spectrum and HSE06 levels in our DFT code, 6 runs (99 to 101 atoms): 120 to 308 s each on 16 vCPUs (AMD EPYC)."]}